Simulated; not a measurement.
{"formula": "CdSb6S8I4", "space_group": "P-1", "property": "spin–orbit splittings at the band edges", "method": {"name": "r²SCAN with spin–orbit coupling", "program": "dft", "known_error": "In our tests on 11 semiconductors with no atom heavier than tellurium, r²SCAN's split-off energies were typically 5% under the measured ones (in Carrier and Wei, arXiv:cond-mat/0403409), while its gaps are usually too narrow, and its spin splittings have had only one test against measurement (Sakano et al., arXiv:1205.3005)."}, "notes": ["The bands, and so the gap, were made self-consistent with spin–orbit coupling, with no atom moved.", "The crystal has an inversion, which with time reversal keeps every level twofold, so no band's spins are split.", "Coordinates of k are in the reciprocal axes of the conventional cell.", "The remaining notes are on the crystal's structure and ground state.", "The gap in r²SCAN+rVV10 is typically 20 to 30% too narrow, by our tests.", "With spin–orbit coupling a gap in r²SCAN+rVV10 is usually too narrow, so it needn't be nearer the real one than the gap without."], "values": {"r²SCAN_gap_without_the_coupling_eV": 1.76, "r²SCAN_gap_with_the_coupling_eV": 1.63, "valence_top_at": "near k = (0.1, 0.42, 0.37)", "conduction_bottom_at": "zone-boundary point k = (0, 0.5, −0.5)", "valence_spin_splitting_meV": 0, "valence_spin_splitting_coefficient_α_eV_Å": 0, "conduction_spin_splitting_meV": 0, "conduction_spin_splitting_coefficient_α_eV_Å": 0}, "structure": {"cell": {"a": 7.324, "b": 8.867, "c": 8.924, "alpha": 90.83, "beta": 71.47, "gamma": 84.34}, "sites": [["Cd", "1a", 0, 0, 0], ["Sb", "2i", 0.2197, 0.706, 0.2151], ["Sb", "2i", 0.2411, 0.0689, 0.5627], ["Sb", "2i", 0.248, 0.3572, 0.8528], ["S", "2i", 0.0844, 0.689, 0.9815], ["S", "2i", 0.0881, 0.9895, 0.2763], ["S", "2i", 0.0963, 0.3565, 0.6106], ["S", "2i", 0.341, 0.072, 0.8112], ["I", "2i", 0.348, 0.7148, 0.541], ["I", "2i", 0.349, 0.3343, 0.1557]], "relaxed_in": "r²SCAN+rVV10", "starting_structure": "a measured one from the Crystallography Open Database"}, "ground_state": {"method": "r²SCAN+rVV10", "program": "dft", "energy_above_hull_meV_per_atom": 0, "magnetic_order": "none"}, "notes_on_the_results": {"notes": ["Without the coupling, neither edge is a threefold level that lies clear of the other bands, so no split-off energy is given."]}, "run_times": {"this_property": ["r²SCAN single point (19 atoms, 24 k-points): 19 s on 4 vCPUs (AMD EPYC).", "r²SCAN single point (19 atoms, 72 k-points): 15 s on 16 vCPUs (AMD EPYC).", "r²SCAN single point with band energies, 5 runs (19 atoms, 24 k-points): from 10 s (bands at 15 k-points) to 30 s (bands at 107 k-points) on 16 vCPUs (AMD EPYC), summing to 83 s.", "r²SCAN+SOC single point with band energies (19 atoms, 24 k-points, with a search for the band edges over many further k-points): 48 s on 16 vCPUs (AMD EPYC).", "Together these used 40 vCPU-minutes."]}}